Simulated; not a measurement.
{"formula": "Co2Sn3", "space_group": "C2/c", "property": "magnetic moments under pressure", "method": {"name": "r²SCAN, from cells of slightly less and more volume with the shape and atoms relaxed, at 0 K", "program": "dft", "known_error": "In our tests of r²SCAN on three strongly magnetic metals, the net moment's fall with pressure was within 12% of the measured one in two of them, but three times too small in YFe₂, and in 29 crystals whose d ln m/d ln V was 1 or more, another meta-GGA found no magnetic order in half, and typically differed by a factor of two in the rest."}, "notes": ["The values leave out spin–orbit coupling.", "The remaining notes are on the crystal's structure and ground state.", "r²SCAN puts the magnetic metals Cr, Fe and Co too low in energy beside many of their compounds, so one that has been made can seem unstable, most of all where that element is among its competing phases. r²SCAN puts grey tin, the reference for Sn, about 0.1 eV per atom too far below white tin, the metal (against the real difference in Mehl et al., arXiv:2010.07168). So a metal's formation energy can be about 0.1 eV too high for each Sn atom, as our fit to measured intermetallics also finds, with a wide scatter. That changes its energy above the hull only where elemental Sn is a competing phase.", "r²SCAN can give a metal moments that are too large, or that the real one lacks, and can choose the wrong order."], "structure": {"cell": {"a": 11.416, "b": 5.625, "c": 7.057, "beta": 123.09}, "sites": [["Co", "8f", 0.0679, 0.2378, 0.4893], ["Sn", "4e", 0, 0.614, 0.25], ["Sn", "8f", 0.1842, 0.095, 0.2754]], "relaxed_in": "r²SCAN", "starting_structure": "a calculated one from the Alexandria database"}, "values": {"log_moment_slope_with_log_volume": 5.18, "hydrostatic_bulk_modulus_GPa": 88.6}, "ground_state": {"method": "r²SCAN", "program": "dft", "energy_above_hull_meV_per_atom": 138, "magnetic_order": "antiferromagnetic"}, "notes_on_the_results": {"notes": ["With 2% less and more volume (steps of 0.02 in ln V), and the shape and atoms relaxed, in the same magnetic order, the pressure changes by +1.86 and −1.68 GPa, which is a bulk modulus of 88.6 GPa. Each 1% of volume changes a by 0.21%, b by 0.57% and c by 0.23%, and the angles too.", "The integral of the spin density's size, which is 0.32 μB per atom, changes by −10.08% when squeezed and by +10.65% when stretched, so d ln m/d ln V is 5.18."]}, "run_times": {"this_property": ["r²SCAN relaxation in a fixed cell, 7 runs (20 atoms, 240 k-points, spin-polarised): from 66 s (2 steps) to 2.2 min (4 steps) on 16 vCPUs (AMD EPYC), summing to 12 min."]}}